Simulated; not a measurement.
{"material": "amorphous Zr₀.₆Hf₀.₄O₂ on GaAs", "family": "amorphous insulators on silicon, germanium and other cubic channels", "design": {"channel": "GaAs", "host": "Zr", "guest": "Hf", "share": 0.4, "nitrogen": 0}, "what": "one periodic stack of amorphous Zr₀.₆Hf₀.₄O₂ and GaAs(001), with two interfaces", "formula": "Ga48Hf17Zr25As40O96", "method": "A stack is periodic, with two abrupt interfaces on GaAs(001), and has no native oxide, interlayer, hydrogen or fixed charge. Both of the channel's faces end in Ga. The insulator has just enough extra anions to take the electrons of the faces' cut bonds. The insulator was melted and quenched between the faces by the learned potential PET-MAD, with every mass set to 25 u, under restraints that keep the channel whole, its back bonds free of anions, the anions apart and the film unpolarised. Then r²SCAN relaxed it for up to about eight steps at one k-point, with the channel's inner planes held, and lined up the two sides by the potentials at their atoms. The insulator's edges are medians over 6 cells of the glass alone, which PET-MAD quenched and r²SCAN relaxed. They are from PBE0 with 1/ε∞ of exact exchange, in one snapshot of PET-MAD's zero-point and 300 K vibrations. The channel's edges are HSE06's at r²SCAN's lattice, with the valence edge raised as spin–orbit coupling raises r²SCAN's. The code is our DFT code, but for the channel's lattice and spin–orbit shift and the glass's ε∞, which are VASP's.", "check_against_measurements": {"summary": "This method failed its check, against internal photoemission from one group on 12 channels and photoemission from seven groups on silicon. Between channels, a change in the insulator's conduction edge over the channel's valence edge was 0.68 eV off (root mean square), where 0.5 was allowed and predicting no change gives 0.70. A change of insulator was 0.69 eV off for electrons, against 0.64, and 0.87 for holes, against 0.92. Without silica, both were about twice as far off as predicting no change. Against internal photoemission, the conduction edges of insulators other than silica lay 0.5 eV too low on silicon, on average, and 0.5 eV too high on germanium. Barriers for holes were 0.7 eV too high on average, and Al₂O₃'s and HfO₂'s on silicon 0.9 to 2.3 eV too high. Nine of the alloy channels weren't compared, SiGe among them. The channel's gap, which the barrier for electrons subtracts, is unchecked, as are the density, the permittivity and the bonds.", "properties": {}}, "caveats": ["The potential feels no long-range field, and it sets where the ions near the interface end up, and so the interface's dipole. Melting eight pairs again in r²SCAN moved their mean barriers by up to 0.7 eV, and the standard errors leave that out.", "A stack has a gap if r²SCAN gives it over 0.3 eV at its one k-point. The others are averaged in, and the mean is unsound if they are the majority.", "By our own rule, a cell is partly crystallised if its cations' strongest Bragg peak is over half a perfect crystal's. Glassy ones have 0.15 to 0.4 of it, and some lie between.", "The hybrid's gaps of these glasses can miss those of real films by about 2 eV either way. Silica's is 9.9 eV against a measured 8.9 (Afanas'ev and Stesmans, 2000)."], "this_stack": {"electron_barrier_ev": 1.625, "hole_barrier_ev": 2.777, "r2scan_gap_at_one_k_point_ev": 1.735}, "mean_of_all_stacks": {"electron_barrier_ev": 1.685, "hole_barrier_ev": 2.717, "percent_with_a_gap": 100.0}, "partly_crystallised": false, "strongest_bragg_peak_of_the_cations": 0.333, "mean_atom_of_the_channel_faces": {"bonds_to_insulator_anions": 2.062, "bonds_to_insulator_cations": 0.125, "bonds_along_the_face": 0.0, "share_with_under_four_bonds": 0.062}, "largest_force_left_ev_angstrom": 0.095, "quench_ps": 13.8, "structure_from_learned_potential": {"lattice_angstrom": [[11.336, 0.0, 0.0], [0.0, 11.336, 0.0], [0.0, 0.0, 30.224]], "sites_fractional": [["Ga", 0.0368, 0.9965, 0.4776], ["Ga", 0.2141, 0.2103, 0.4607], ["Ga", 0.0239, 0.5111, 0.4765], ["Ga", 0.2299, 0.734, 0.46], ["Ga", 0.5285, 0.0079, 0.4783], ["Ga", 0.7267, 0.2376, 0.4679], ["Ga", 0.5034, 0.5111, 0.4681], ["Ga", 0.7146, 0.7187, 0.4754], ["As", 0.1245, 0.3773, 0.4237], ["As", 0.3826, 0.1138, 0.4271], ["As", 0.1179, 0.8751, 0.4179], ["As", 0.378, 0.6272, 0.4191], ["As", 0.6186, 0.3751, 0.4221], ["As", 0.8786, 0.117, 0.4298], ["As", 0.6273, 0.8719, 0.4261], ["As", 0.8717, 0.6182, 0.4298], ["Ga", 0.9942, 0.2468, 0.3779], ["Ga", 0.2522, 0.9986, 0.3753], ["Ga", 0.9897, 0.745, 0.3763], ["Ga", 0.2516, 0.4985, 0.3748], ["Ga", 0.4956, 0.2468, 0.3761], ["Ga", 0.7547, 0.9996, 0.3781], ["Ga", 0.5018, 0.7556, 0.375], ["Ga", 0.7513, 0.4991, 0.377], ["As", 0.125, 0.125, 0.3282], ["As", 0.375, 0.375, 0.3282], ["As", 0.125, 0.625, 0.3282], ["As", 0.375, 0.875, 0.3282], ["As", 0.625, 0.125, 0.3282], ["As", 0.875, 0.375, 0.3282], ["As", 0.625, 0.625, 0.3282], ["As", 0.875, 0.875, 0.3282], ["Ga", 0.0, 0.0, 0.2813], ["Ga", 0.25, 0.25, 0.2813], ["Ga", 0.0, 0.5, 0.2813], ["Ga", 0.25, 0.75, 0.2813], ["Ga", 0.5, 0.0, 0.2813], ["Ga", 0.75, 0.25, 0.2813], ["Ga", 0.5, 0.5, 0.2813], ["Ga", 0.75, 0.75, 0.2813], ["As", 0.125, 0.375, 0.2344], ["As", 0.375, 0.125, 0.2344], ["As", 0.125, 0.875, 0.2344], ["As", 0.375, 0.625, 0.2344], ["As", 0.625, 0.375, 0.2344], ["As", 0.875, 0.125, 0.2344], ["As", 0.625, 0.875, 0.2344], ["As", 0.875, 0.625, 0.2344], ["Ga", 0.0, 0.25, 0.1875], ["Ga", 0.25, 0.0, 0.1875], ["Ga", 0.0, 0.75, 0.1875], ["Ga", 0.25, 0.5, 0.1875], ["Ga", 0.5, 0.25, 0.1875], ["Ga", 0.75, 0.0, 0.1875], ["Ga", 0.5, 0.75, 0.1875], ["Ga", 0.75, 0.5, 0.1875], ["As", 0.125, 0.125, 0.1407], ["As", 0.375, 0.375, 0.1407], ["As", 0.125, 0.625, 0.1407], ["As", 0.375, 0.875, 0.1407], ["As", 0.625, 0.125, 0.1407], ["As", 0.875, 0.375, 0.1407], ["As", 0.625, 0.625, 0.1407], ["As", 0.875, 0.875, 0.1407], ["Ga", 0.9933, 0.0105, 0.094], ["Ga", 0.2437, 0.2587, 0.0934], ["Ga", 0.0012, 0.5037, 0.0933], ["Ga", 0.2487, 0.7465, 0.0901], ["Ga", 0.5029, 0.999, 0.0942], ["Ga", 0.7572, 0.2472, 0.094], ["Ga", 0.5012, 0.4985, 0.0923], ["Ga", 0.7493, 0.7546, 0.0927], ["As", 0.1039, 0.3677, 0.0441], ["As", 0.3897, 0.1431, 0.05], ["As", 0.1225, 0.8924, 0.0457], ["As", 0.3661, 0.6049, 0.0422], ["As", 0.6486, 0.3877, 0.0476], ["As", 0.8547, 0.1098, 0.0461], ["As", 0.6226, 0.8771, 0.0447], ["As", 0.8878, 0.6458, 0.0448], ["Ga", 0.9677, 0.2333, 0.9977], ["Ga", 0.2767, 0.0037, 0.0084], ["Ga", 0.9588, 0.8193, 0.0003], ["Ga", 0.2249, 0.4795, 0.9938], ["Ga", 0.5442, 0.2393, 0.005], ["Ga", 0.7024, 0.9995, 0.9821], ["Ga", 0.5043, 0.7326, 0.004], ["Ga", 0.763, 0.5304, 0.9975], ["O", 0.0948, 0.2618, 0.7592], ["O", 0.9666, 0.1542, 0.8228], ["Hf", 0.8927, 0.88, 0.9021], ["O", 0.4068, 0.3419, 0.8588], ["O", 0.709, 0.2749, 0.7846], ["Hf", 0.2802, 0.4948, 0.6918], ["O", 0.7376, 0.7622, 0.5346], ["O", 0.8068, 0.0834, 0.7627], ["O", 0.6832, 0.293, 0.6103], ["O", 0.7577, 0.3035, 0.5234], ["Hf", 0.3401, 0.7364, 0.6323], ["Zr", 0.0957, 0.8383, 0.7962], ["Hf", 0.6221, 0.7345, 0.6819], ["O", 0.2993, 0.8677, 0.6802], ["O", 0.5547, 0.7413, 0.8602], ["Zr", 0.6971, 0.3134, 0.9273], ["O", 0.88, 0.3158, 0.9559], ["Zr", 0.4126, 0.9089, 0.9342], ["Zr", 0.7224, 0.4604, 0.7628], ["Zr", 0.6196, 0.9646, 0.756], ["O", 0.9936, 0.4277, 0.5267], ["Zr", 0.3657, 0.7463, 0.8524], ["O", 0.2862, 0.3595, 0.9528], ["Hf", 0.3789, 0.4861, 0.8075], ["Hf", 0.6424, 0.6469, 0.9157], ["Zr", 0.6188, 0.6925, 0.7948], ["O", 0.0888, 0.1552, 0.9682], ["Zr", 0.0541, 0.6769, 0.7092], ["O", 0.3703, 0.571, 0.8732], ["O", 0.6629, 0.5774, 0.6449], ["O", 0.8869, 0.4514, 0.7431], ["O", 0.1554, 0.0259, 0.7853], ["O", 0.4269, 0.9707, 0.7585], ["Hf", 0.7437, 0.2006, 0.7148], ["O", 0.6101, 0.6033, 0.5009], ["O", 0.5008, 0.9251, 0.5284], ["O", 0.1207, 0.5121, 0.7371], ["O", 0.735, 0.7749, 0.6165], ["Hf", 0.1636, 0.9635, 0.6493], ["O", 0.2536, 0.8199, 0.5103], ["O", 0.1813, 0.6742, 0.8377], ["O", 0.7923, 0.5107, 0.9351], ["O", 0.8003, 0.0824, 0.6674], ["Zr", 0.0015, 0.1025, 0.7555], ["O", 0.369, 0.464, 0.7436], ["O", 0.2085, 0.4311, 0.8175], ["Zr", 0.5742, 0.3992, 0.6426], ["Zr", 0.5387, 0.2573, 0.8195], ["Hf", 0.6415, 0.6195, 0.5706], ["O", 0.0036, 0.5789, 0.8771], ["O", 0.2794, 0.3252, 0.5752], ["O", 0.0017, 0.8919, 0.5245], ["O", 0.6913, 0.854, 0.806], ["O", 0.6665, 0.3608, 0.7018], ["Zr", 0.8817, 0.3651, 0.5682], ["Hf", 0.697, 0.1614, 0.5639], ["O", 0.5498, 0.8005, 0.743], ["Zr", 0.2073, 0.2062, 0.9272], ["O", 0.3831, 0.8775, 0.9979], ["Zr", 0.1448, 0.7479, 0.5505], ["O", 0.5456, 0.4274, 0.7982], ["O", 0.1706, 0.5795, 0.9513], ["O", 0.4424, 0.6893, 0.686], ["Hf", 0.49, 0.075, 0.6583], ["O", 0.4546, 0.2536, 0.6493], ["O", 0.5023, 0.7227, 0.5914], ["O", 0.2743, 0.8043, 0.9069], ["O", 0.3923, 0.4722, 0.6407], ["O", 0.9701, 0.9153, 0.7546], ["O", 0.3156, 0.0749, 0.6545], ["O", 0.8506, 0.9266, 0.9677], ["O", 0.6248, 0.1323, 0.4998], ["O", 0.6261, 0.2195, 0.8764], ["O", 0.2866, 0.8567, 0.8082], ["O", 0.2251, 0.1512, 0.8611], ["O", 0.1258, 0.1331, 0.619], ["O", 0.4912, 0.7341, 0.9407], ["O", 0.7929, 0.0131, 0.8751], ["O", 0.7999, 0.5256, 0.5797], ["Hf", 0.8746, 0.8661, 0.5693], ["O", 0.0379, 0.0515, 0.6906], ["O", 0.064, 0.8322, 0.6769], ["Zr", 0.4205, 0.4322, 0.9122], ["O", 0.1854, 0.3494, 0.6751], ["O", 0.9902, 0.5421, 0.6652], ["O", 0.742, 0.9849, 0.5637], ["O", 0.5582, 0.0792, 0.5977], ["O", 0.6579, 0.6107, 0.7335], ["O", 0.3881, 0.4614, 0.5047], ["O", 0.9953, 0.687, 0.7769], ["Hf", 0.9499, 0.1532, 0.6377], ["O", 0.0859, 0.3165, 0.8973], ["Zr", 0.3603, 0.4779, 0.5675], ["O", 0.1932, 0.7497, 0.7473], ["Zr", 0.3623, 0.8068, 0.7381], ["O", 0.5908, 0.4827, 0.9017], ["O", 0.948, 0.9564, 0.6205], ["O", 0.4392, 0.9431, 0.8632], ["Zr", 0.3202, 0.0392, 0.8127], ["O", 0.2657, 0.6308, 0.5794], ["O", 0.8168, 0.3091, 0.8738], ["Hf", 0.6283, 0.9254, 0.8645], ["O", 0.7206, 0.8834, 0.7072], ["O", 0.3065, 0.0553, 0.9479], ["O", 0.2173, 0.852, 0.6009], ["O", 0.1265, 0.1199, 0.4957], ["O", 0.399, 0.1847, 0.7931], ["O", 0.0038, 0.7802, 0.9431], ["O", 0.5286, 0.8961, 0.6489], ["Zr", 0.2679, 0.2437, 0.6313], ["Zr", 0.7908, 0.1601, 0.832], ["Zr", 0.8941, 0.9111, 0.6888], ["Zr", 0.5891, 0.8954, 0.582], ["O", 0.2144, 0.6443, 0.6677], ["O", 0.9567, 0.3338, 0.6321], ["O", 0.0252, 0.8497, 0.86], ["O", 0.8741, 0.1761, 0.5774], ["O", 0.7306, 0.5719, 0.8153], ["O", 0.6456, 0.6382, 0.9827], ["O", 0.5419, 0.4726, 0.5772], ["O", 0.982, 0.4018, 0.8284], ["O", 0.9699, 0.7167, 0.5876], ["O", 0.4256, 0.6617, 0.793], ["Zr", 0.114, 0.2745, 0.8255], ["O", 0.5889, 0.1081, 0.7133], ["O", 0.618, 0.0654, 0.8169], ["O", 0.5933, 0.9554, 0.9322], ["O", 0.5222, 0.3256, 0.9535], ["O", 0.1204, 0.6356, 0.494], ["O", 0.6704, 0.1624, 0.9734], ["O", 0.8728, 0.7262, 0.6884], ["Hf", 0.0119, 0.3879, 0.7027], ["Zr", 0.865, 0.6286, 0.6315], ["Hf", 0.9406, 0.4175, 0.8972], ["O", 0.9203, 0.2331, 0.707], ["Zr", 0.1236, 0.6919, 0.9057], ["Hf", 0.068, 0.5489, 0.8089], ["O", 0.7548, 0.781, 0.8946]]}, "structure_after_r2scan": {"lattice_angstrom": [[11.336, 0.0, 0.0], [0.0, 11.336, 0.0], [0.0, 0.0, 30.224]], "sites_fractional": [["Ga", 0.0344, 0.9914, 0.4768], ["Ga", 0.2137, 0.2087, 0.461], ["Ga", 0.0222, 0.5056, 0.4752], ["Ga", 0.2276, 0.7299, 0.4595], ["Ga", 0.526, 0.0032, 0.4767], ["Ga", 0.7249, 0.2322, 0.4666], ["Ga", 0.5011, 0.5055, 0.4672], ["Ga", 0.7115, 0.714, 0.4744], ["As", 0.1247, 0.374, 0.4229], ["As", 0.3812, 0.1128, 0.4268], ["As", 0.1175, 0.8716, 0.4174], ["As", 0.3775, 0.6255, 0.4192], ["As", 0.6185, 0.3718, 0.4214], ["As", 0.8778, 0.1141, 0.4293], ["As", 0.6272, 0.8686, 0.4251], ["As", 0.8703, 0.6157, 0.4295], ["Ga", 0.9932, 0.2448, 0.3776], ["Ga", 0.251, 0.9974, 0.3753], ["Ga", 0.988, 0.7425, 0.3761], ["Ga", 0.251, 0.4975, 0.3748], ["Ga", 0.4944, 0.2453, 0.3758], ["Ga", 0.7537, 0.998, 0.3778], ["Ga", 0.5008, 0.7539, 0.3747], ["Ga", 0.7503, 0.498, 0.3767], ["As", 0.125, 0.125, 0.3282], ["As", 0.375, 0.375, 0.3282], ["As", 0.125, 0.625, 0.3282], ["As", 0.375, 0.875, 0.3282], ["As", 0.625, 0.125, 0.3282], ["As", 0.875, 0.375, 0.3282], ["As", 0.625, 0.625, 0.3282], ["As", 0.875, 0.875, 0.3282], ["Ga", 0.0, 0.0, 0.2813], ["Ga", 0.25, 0.25, 0.2813], ["Ga", 0.0, 0.5, 0.2813], ["Ga", 0.25, 0.75, 0.2813], ["Ga", 0.5, 0.0, 0.2813], ["Ga", 0.75, 0.25, 0.2813], ["Ga", 0.5, 0.5, 0.2813], ["Ga", 0.75, 0.75, 0.2813], ["As", 0.125, 0.375, 0.2344], ["As", 0.375, 0.125, 0.2344], ["As", 0.125, 0.875, 0.2344], ["As", 0.375, 0.625, 0.2344], ["As", 0.625, 0.375, 0.2344], ["As", 0.875, 0.125, 0.2344], ["As", 0.625, 0.875, 0.2344], ["As", 0.875, 0.625, 0.2344], ["Ga", 0.0, 0.25, 0.1875], ["Ga", 0.25, 0.0, 0.1875], ["Ga", 0.0, 0.75, 0.1875], ["Ga", 0.25, 0.5, 0.1875], ["Ga", 0.5, 0.25, 0.1875], ["Ga", 0.75, 0.0, 0.1875], ["Ga", 0.5, 0.75, 0.1875], ["Ga", 0.75, 0.5, 0.1875], ["As", 0.125, 0.125, 0.1407], ["As", 0.375, 0.375, 0.1407], ["As", 0.125, 0.625, 0.1407], ["As", 0.375, 0.875, 0.1407], ["As", 0.625, 0.125, 0.1407], ["As", 0.875, 0.375, 0.1407], ["As", 0.625, 0.625, 0.1407], ["As", 0.875, 0.875, 0.1407], ["Ga", 0.9943, 0.0085, 0.0937], ["Ga", 0.2436, 0.258, 0.0928], ["Ga", 0.0013, 0.5027, 0.0927], ["Ga", 0.2488, 0.7455, 0.0899], ["Ga", 0.5021, 0.9988, 0.0937], ["Ga", 0.7574, 0.2468, 0.0937], ["Ga", 0.501, 0.498, 0.0922], ["Ga", 0.7491, 0.7539, 0.0923], ["As", 0.101, 0.3633, 0.043], ["As", 0.3881, 0.1413, 0.0488], ["As", 0.1214, 0.8893, 0.0451], ["As", 0.3649, 0.6019, 0.0414], ["As", 0.6479, 0.3858, 0.0469], ["As", 0.8534, 0.1063, 0.0459], ["As", 0.6202, 0.8738, 0.0441], ["As", 0.887, 0.6436, 0.0441], ["Ga", 0.9667, 0.2259, 0.9961], ["Ga", 0.2759, 0.9996, 0.0076], ["Ga", 0.9569, 0.8169, 0.9997], ["Ga", 0.2247, 0.4748, 0.9933], ["Ga", 0.5439, 0.2365, 0.0044], ["Ga", 0.7009, 0.995, 0.9814], ["Ga", 0.504, 0.7276, 0.0025], ["Ga", 0.7615, 0.5268, 0.9967], ["O", 0.095, 0.2517, 0.7582], ["O", 0.9651, 0.1483, 0.8212], ["Hf", 0.8919, 0.8737, 0.9014], ["O", 0.4072, 0.3353, 0.8584], ["O", 0.7071, 0.2657, 0.7829], ["Hf", 0.278, 0.4848, 0.6911], ["O", 0.7337, 0.7561, 0.5336], ["O", 0.806, 0.0739, 0.7611], ["O", 0.6809, 0.2853, 0.6083], ["O", 0.7564, 0.2962, 0.5219], ["Hf", 0.3388, 0.7281, 0.6316], ["Zr", 0.0952, 0.8292, 0.7957], ["Hf", 0.6207, 0.7253, 0.6807], ["O", 0.298, 0.8592, 0.6798], ["O", 0.5556, 0.7336, 0.859], ["Zr", 0.696, 0.3082, 0.9261], ["O", 0.8785, 0.3043, 0.9531], ["Zr", 0.4113, 0.9047, 0.9335], ["Zr", 0.7193, 0.4515, 0.7613], ["Zr", 0.6196, 0.956, 0.7549], ["O", 0.9898, 0.4204, 0.5248], ["Zr", 0.3661, 0.7392, 0.8521], ["O", 0.2839, 0.3532, 0.952], ["Hf", 0.3793, 0.4783, 0.8068], ["Hf", 0.6413, 0.6407, 0.9145], ["Zr", 0.6183, 0.6846, 0.7936], ["O", 0.0872, 0.1466, 0.9668], ["Zr", 0.0532, 0.668, 0.7083], ["O", 0.37, 0.5644, 0.8719], ["O", 0.6612, 0.5688, 0.6435], ["O", 0.8821, 0.4413, 0.7402], ["O", 0.1542, 0.017, 0.7846], ["O", 0.4261, 0.9627, 0.7577], ["Hf", 0.7434, 0.1912, 0.7137], ["O", 0.6091, 0.597, 0.4993], ["O", 0.5003, 0.9172, 0.5262], ["O", 0.1188, 0.5024, 0.7355], ["O", 0.735, 0.765, 0.6152], ["Hf", 0.1633, 0.954, 0.6485], ["O", 0.2502, 0.8147, 0.5102], ["O", 0.1817, 0.6682, 0.8367], ["O", 0.7918, 0.5029, 0.9345], ["O", 0.7996, 0.0731, 0.666], ["Zr", 0.0014, 0.0933, 0.7545], ["O", 0.3678, 0.4591, 0.7428], ["O", 0.2086, 0.4233, 0.8158], ["Zr", 0.5728, 0.3897, 0.6415], ["Zr", 0.5378, 0.248, 0.8187], ["Hf", 0.6403, 0.6103, 0.5692], ["O", 0.0062, 0.5698, 0.8765], ["O", 0.2794, 0.3151, 0.5736], ["O", 0.9971, 0.8862, 0.523], ["O", 0.6904, 0.8461, 0.805], ["O", 0.6636, 0.3505, 0.7003], ["Zr", 0.8792, 0.3571, 0.5668], ["Hf", 0.6958, 0.152, 0.5622], ["O", 0.5492, 0.7926, 0.7419], ["Zr", 0.2063, 0.1999, 0.9263], ["O", 0.3826, 0.8742, 0.9969], ["Zr", 0.1432, 0.7389, 0.5499], ["O", 0.5439, 0.4178, 0.7969], ["O", 0.1739, 0.5757, 0.9503], ["O", 0.4416, 0.682, 0.6849], ["Hf", 0.4896, 0.0649, 0.6563], ["O", 0.4538, 0.2434, 0.6475], ["O", 0.5016, 0.714, 0.5898], ["O", 0.2732, 0.7992, 0.9057], ["O", 0.3903, 0.463, 0.6398], ["O", 0.9695, 0.9061, 0.7535], ["O", 0.3157, 0.0647, 0.6519], ["O", 0.8485, 0.9214, 0.9667], ["O", 0.6239, 0.1257, 0.4976], ["O", 0.6255, 0.2114, 0.8757], ["O", 0.2862, 0.8487, 0.8073], ["O", 0.2246, 0.144, 0.8599], ["O", 0.1245, 0.1231, 0.6176], ["O", 0.4893, 0.7281, 0.9389], ["O", 0.793, 0.0059, 0.8736], ["O", 0.7991, 0.5178, 0.5784], ["Hf", 0.8735, 0.8581, 0.5684], ["O", 0.0373, 0.0419, 0.6896], ["O", 0.0636, 0.8227, 0.6756], ["Zr", 0.418, 0.4267, 0.9119], ["O", 0.1841, 0.3394, 0.6735], ["O", 0.9901, 0.5336, 0.6636], ["O", 0.7406, 0.9763, 0.5621], ["O", 0.5574, 0.0698, 0.5958], ["O", 0.6558, 0.6024, 0.7321], ["O", 0.3859, 0.4542, 0.5036], ["O", 0.9954, 0.6772, 0.776], ["Hf", 0.9493, 0.1436, 0.6363], ["O", 0.0844, 0.3082, 0.8959], ["Zr", 0.3589, 0.4688, 0.5665], ["O", 0.1915, 0.7424, 0.7463], ["Zr", 0.3617, 0.7986, 0.7377], ["O", 0.5893, 0.4767, 0.9006], ["O", 0.9467, 0.9472, 0.6195], ["O", 0.4398, 0.9349, 0.8621], ["Zr", 0.319, 0.0308, 0.8123], ["O", 0.2655, 0.6223, 0.5783], ["O", 0.8137, 0.3045, 0.8715], ["Hf", 0.6285, 0.9183, 0.8638], ["O", 0.7198, 0.8728, 0.7058], ["O", 0.3056, 0.0502, 0.947], ["O", 0.2155, 0.8424, 0.6003], ["O", 0.1242, 0.1156, 0.4936], ["O", 0.3977, 0.1767, 0.7925], ["O", 0.0044, 0.776, 0.9429], ["O", 0.5265, 0.8864, 0.6469], ["Zr", 0.2666, 0.2333, 0.6298], ["Zr", 0.7897, 0.153, 0.831], ["Zr", 0.8938, 0.9021, 0.6882], ["Zr", 0.5877, 0.886, 0.5797], ["O", 0.2145, 0.6348, 0.6668], ["O", 0.9545, 0.3246, 0.6308], ["O", 0.0239, 0.8396, 0.8593], ["O", 0.8719, 0.1677, 0.5762], ["O", 0.7299, 0.5639, 0.8134], ["O", 0.6465, 0.6365, 0.9813], ["O", 0.5402, 0.4647, 0.5758], ["O", 0.9817, 0.3946, 0.8268], ["O", 0.9682, 0.708, 0.586], ["O", 0.4248, 0.6544, 0.7923], ["Zr", 0.1131, 0.2668, 0.8244], ["O", 0.5902, 0.0964, 0.7109], ["O", 0.6179, 0.0578, 0.8158], ["O", 0.5931, 0.9486, 0.9313], ["O", 0.5216, 0.322, 0.9529], ["O", 0.1185, 0.63, 0.4926], ["O", 0.667, 0.1574, 0.9722], ["O", 0.8739, 0.7174, 0.6873], ["Hf", 0.0101, 0.3792, 0.7009], ["Zr", 0.8637, 0.6201, 0.6304], ["Hf", 0.9395, 0.409, 0.8958], ["O", 0.9198, 0.2238, 0.7056], ["Zr", 0.1229, 0.6871, 0.9051], ["Hf", 0.0695, 0.542, 0.809], ["O", 0.756, 0.7731, 0.8938]]}, "definitions": "The barrier for holes is the channel's valence edge less the insulator's, and that for electrons is the insulator's conduction edge less the channel's. By our own rule, the glass's valence edge passes over one filled level for every 20 anions, which in oxides usually puts it 0.2 to 0.7 eV under the highest, and with nitrogen can put it further. Its conduction edge passes over up to as many empty levels that are spread over fewer than ten atoms.", "run_times": ["r²SCAN and HSE06 on the channel's crystal in our DFT code (8 atoms): 46 s on 16 vCPUs (Intel Xeon).", "melt, quench and vibrations of the glass with PET-MAD, 6 runs (99 atoms): 1,718 to 1,877 s each on 4 vCPUs (AMD EPYC).", "r²SCAN relaxation of the glass in our DFT code, 6 runs (99 atoms): 141 to 843 s each on 16 vCPUs (AMD EPYC, Intel Xeon).", "levels of the glass in our DFT code, once with HSE06 and twice with dielectric-dependent PBE0, 6 runs (99 atoms): 269 to 452 s each on 16 vCPUs (AMD EPYC).", "melt and quench of the insulator on the channel with PET-MAD, 10 runs (226 atoms): 507 to 1,978 s each on 16 vCPUs (AMD EPYC, Intel Xeon).", "r²SCAN relaxation of the stack in our DFT code, 10 runs (226 atoms): 268 to 491 s each on 16 vCPUs (AMD EPYC, Intel Xeon)."]}